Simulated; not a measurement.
{"formula": "Na2PdSe2", "space_group": "Immm", "property": "band gap", "method": {"name": "HSE06, without phonons or spin–orbit coupling, but for the values that name the coupling", "program": "dft", "known_error": "In our tests on nine compounds of Pd, Pt or Ir without moments, none an oxide, fluoride or chloride, HSE06 missed the measured gap by 0.3 eV on average, either way."}, "notes": ["HSE06's band edges were sought on its k-mesh, at points where the ground state's bands lie at or near their edges, and where its own levels pointed to a narrower gap. So a place that symmetry doesn't fix is usually taken from those bands, and is only rough.", "Coordinates of k are in the reciprocal axes of the conventional cell."], "caution": "The crystal's structure or ground state is in some doubt; see the notes after the results.", "structure": {"cell": {"a": 3.669, "b": 7.009, "c": 8.663}, "sites": [["Na", "4i", 0, 0, 0.2962], ["Pd", "2b", 0, 0.5, 0.5], ["Se", "4g", 0, 0.2386, 0]], "relaxed_in": "r²SCAN", "starting_structure": "a calculated one from the Alexandria database"}, "values": {"band_gap_eV": 1.06, "gap_type": "indirect", "valence_top_at": "zone-boundary point k = (0, 0, 1)", "conduction_bottom_at": "near k = (0.26, 0.49, 0)", "least_direct_gap_eV": 1.84, "least_direct_gap_at": "near k = (0.27, 0.5, 0)", "band_gap_with_spin_orbit_eV": 1.06}, "ground_state": {"method": "r²SCAN", "program": "dft", "energy_above_hull_meV_per_atom": 14, "band_gap_eV": 0.46, "magnetic_order": "none"}, "notes_on_the_results": {"notes": ["Spin–orbit coupling doesn't change the gap in r²SCAN on this structure, and so is taken not to change HSE06's.", "The remaining notes are on the crystal's structure and ground state.", "The crystal lies 14 meV per atom above another structure of this formula, one from the Materials Project in space group Cmc2_1."]}, "run_times": {"this_property": ["HSE06 single point with band energies (5 atoms, 144 k-points, bands at 4 k-points): 20 s on 16 vCPUs (Intel Xeon).", "r²SCAN+SOC single point with band energies (5 atoms, 144 k-points, with a search for the band edges over many further k-points): 9 s on 16 vCPUs (Intel Xeon).", "Together these used 7.7 vCPU-minutes.", "Of these, the runs added for a study of the band edges with spin–orbit coupling (methods run: r²SCAN+SOC) used 2.4 vCPU-minutes.", "A calculation may also rest on runs that weren't added for it."]}}